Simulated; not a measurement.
{"material": "amorphous SiO₂/largely crystalline HfO₂ with an oxide layer of 50% Dy and 50% In, at 3.6×10¹⁴ cations/cm²", "family": "thinner and thicker dipole layers between amorphous silica and largely crystalline hafnia", "design": {"dopant": "Dy", "codopant": "In", "share": 50, "cations": 4}, "added_cations_1e14_per_cm2": {"Dy": 1.81, "In": 1.81}, "method": "Learned potentials made this structure. NEP89 quenched the two films, and PET-MAD relaxed them, and then, with every mass set to 25 u, melted the middle of the stack at 5000 K, held it at 3200 K for 4.5 ps, cooled it to 1400 K in 9 ps and then to 100 K, and relaxed it. r²SCAN in our DFT code at 500 eV (PAW, Γ point, dipole correction) then relaxed it for up to 12 steps, towards 0.12 eV/Å. Atoms tagged 0 stayed where the potentials put them, and those tagged 2 moved as one body. The undoped stacks' and crystalline oxides' values were calculated beforehand in our DFT code, with the same PAW files. A threshold shift is the vacuum step of a blank, which is the same stack with a layer of HfO₂, less this stack's. The learned potential is poor for open 4f shells, so it melted Y in place of Dy, and only the DFT relaxation tells the two apart. There Dy is trivalent, with its 4f electrons held in the core, so their levels are left out of the gap. The blank's layer has as many cations as this one. What HSE06 adds to the blank is taken from a blank with eight. No cell was tested for whether bonds still join the silica to the hafnia.", "check_against_measurements": "At this dose the method failed its check. With La, Al and Y, mean shifts from the blank were 0.165 V off, where predicting no shift gives 0.166, though the three came out in the measured order. From the stack with no layer, which wasn't the check's zero, they were 0.05 V off. The measured values were interpolated or scaled from other doses, and the other elements and quantities are unchecked at this one. Measured with Dy alone, in other stacks: about −0.25 V from a 1 nm cap, of which an unknown share reached the interface (Van Elshocht et al., Journal of Vacuum Science and Technology B 27, 209, 2009). No measured shift was compared for In.", "limits": "There is no silicon channel, gate metal or fixed charge, and the layer was put at the interface by hand. The potentials have no explicit long-range electrostatics. PET-MAD's energies favour large dipoles more than r²SCAN's do, so it probably exaggerates differences between layers. The slab's free faces can set its gap. The melt's height is fixed by an assumed volume for each oxide, which the added thickness mostly repeats.", "note": "This is one small glass. Its step scatters from glass to glass by 0.6 to 1.2 V, depending on the layer, so only the mean of many is a prediction. A state's shares are as our DFT code divides it among the atoms, and another division would give other shares.", "caution": "Some of these results are doubtful; see the notes after them.", "zero_of_the_shifts": "The blank only adds HfO₂ to HfO₂, which should shift nothing, yet its vacuum step lies 0.21 ± 0.05 V from that of the stack with no layer, for an unknown cause. So the zero of these shifts is unsure by about that much, and those from the blank were mostly more negative than the measured ones. This layer's mean shift is negative from the blank and positive from the stack with no layer, so the calculation doesn't show which way it moves a threshold.", "threshold_shift_of_all_cells_V": {"mean": -0.118, "standard_error": 0.064, "cells": 128, "mean_from_the_stack_with_no_layer": 0.095}, "r2SCAN": {"vacuum_step_hafnia_less_silica_eV": -1.236, "slab_gap_eV": 3.772, "highest_filled_state_shares": {"Si": 0.0, "O": 0.94, "Hf": 0.01, "Dy": 0.03, "In": 0.01}, "lowest_empty_state_shares": {"Si": 0.02, "O": 0.54, "Hf": 0.1, "Dy": 0.03, "In": 0.31}, "threshold_shift_V": -0.928, "largest_force_left_eV_per_angstrom": 0.096, "dopants": {"Dy": {"effective_coordination_number": 3.64, "oxygen_bond_angstrom": 2.18, "share_of_its_oxygens_on_Si": 0.44, "share_of_its_oxygens_on_Hf": 0.56}, "In": {"effective_coordination_number": 4.43, "oxygen_bond_angstrom": 2.113, "share_of_its_oxygens_on_Si": 0.29, "share_of_its_oxygens_on_Hf": 0.71}}, "Si_O_Si_bridges": 42, "oxygens_on_one_Si": 12, "O_O_bonds": 0}, "structure_from_the_learned_potentials": {"cell_angstrom": [10.5, 10.5, 28.0], "elements": "Si Si O O Si O Si O O O O O Si O O O Si O O O O Si O O Si O O O O O Si O O O O O O Si O O Si O O O Si O O O O O O Si O Si O O O Si O Si Si O Si Si Si Si Si O Si O Si O O O O Hf O Hf O O Hf O O Hf Hf Hf O Hf Hf O Hf O O O O O O O O Hf Hf O O O Hf Hf O Hf O O O O O Hf O O Hf Hf O O O Hf O O O O O Hf O O O Hf Hf O O O O Hf Hf Hf O O O O O O Dy Dy In O O O In O", "tags": "1110110010101001010011110011100110001110111001110010000001111010000001102221222211111211211112222121222122122211211222111121112111222122112121211111111111", "positions_angstrom": [[9.049, 6.934, 11.657], [0.549, 4.373, 11.675], [9.333, 7.62, 10.202], [8.092, 8.083, 7.869], [0.224, 2.812, 9.165], [8.486, 7.768, 12.92], [3.524, 4.917, 7.894], [3.116, 3.634, 6.95], [3.473, 1.02, 10.837], [4.098, 6.416, 5.403], [5.995, 4.649, 10.047], [0.769, 2.7, 5.974], [1.504, 9.57, 12.008], [2.774, 8.664, 6.373], [2.64, 6.227, 7.536], [7.525, 1.253, 9.854], [5.498, 5.743, 6.035], [0.525, 4.122, 10.077], [1.29, 6.825, 5.447], [4.812, 10.078, 5.967], [1.915, 9.568, 10.432], [4.763, 3.616, 10.107], [10.237, 5.809, 11.955], [4.477, 3.227, 11.63], [6.309, 0.128, 6.161], [5.06, 5.32, 7.541], [2.955, 6.688, 14.618], [1.918, 4.764, 12.382], [3.512, 4.402, 9.421], [6.863, 2.955, 7.604], [2.055, 2.389, 6.93], [5.195, 2.271, 9.278], [4.17, 7.984, 16.534], [10.346, 6.828, 7.788], [1.585, 2.335, 8.488], [8.13, 5.674, 8.882], [0.752, 0.429, 12.439], [8.613, 1.964, 10.777], [5.711, 0.941, 12.34], [6.619, 6.899, 5.979], [10.241, 1.543, 13.008], [10.073, 1.692, 10.123], [7.734, 5.94, 11.459], [3.594, 10.123, 8.402], [2.75, 7.057, 6.142], [8.308, 3.555, 10.688], [3.369, 7.168, 12.044], [4.133, 10.376, 16.39], [6.418, 1.572, 5.402], [9.166, 7.465, 5.547], [8.735, 1.241, 12.268], [3.431, 10.082, 6.795], [10.021, 4.987, 6.036], [7.791, 7.989, 6.262], [2.642, 0.963, 6.432], [6.151, 4.342, 5.428], [6.517, 0.387, 7.746], [3.158, 6.781, 16.158], [0.703, 8.246, 12.383], [3.408, 10.117, 10.022], [4.304, 1.672, 12.112], [9.66, 3.036, 7.957], [7.54, 4.919, 10.217], [9.029, 7.041, 8.708], [10.364, 6.546, 6.177], [6.956, 3.012, 5.971], [6.589, 1.735, 8.631], [8.534, 3.008, 5.574], [9.867, 3.431, 6.382], [0.028, 3.072, 12.492], [4.181, 8.521, 12.245], [7.341, 9.453, 5.708], [6.095, 7.437, 22.592], [8.488, 9.186, 20.585], [3.288, 0.436, 22.54], [5.704, 4.391, 17.096], [5.766, 2.187, 20.781], [9.904, 0.433, 21.07], [6.095, 0.437, 22.592], [3.238, 9.188, 20.583], [1.733, 6.617, 13.072], [10.009, 2.218, 16.972], [2.019, 3.667, 18.321], [3.2, 2.058, 18.082], [2.882, 5.405, 18.596], [7.239, 9.186, 22.17], [2.036, 0.125, 18.215], [8.764, 2.273, 18.482], [4.653, 7.437, 21.066], [1.398, 9.796, 15.432], [10.223, 7.272, 16.267], [10.279, 1.587, 14.586], [8.628, 4.262, 14.333], [5.766, 5.686, 20.78], [3.237, 2.188, 20.583], [0.846, 0.433, 22.596], [3.237, 5.69, 20.583], [3.82, 5.393, 16.774], [8.536, 3.938, 22.544], [8.491, 5.536, 18.468], [1.991, 5.684, 22.17], [6.095, 3.938, 22.594], [0.516, 9.185, 20.782], [4.016, 7.403, 19.013], [7.24, 5.686, 22.171], [1.99, 2.184, 22.17], [7.411, 0.806, 18.238], [7.24, 2.186, 22.171], [0.845, 3.935, 22.598], [3.286, 3.936, 22.539], [6.59, 6.032, 18.044], [4.953, 2.426, 16.937], [8.487, 2.188, 20.586], [2.934, 0.388, 14.886], [6.133, 5.573, 15.428], [3.287, 7.437, 22.542], [9.903, 7.434, 21.071], [4.654, 3.938, 21.066], [4.562, 0.415, 18.88], [9.66, 3.995, 19.085], [3.44, 1.68, 13.482], [8.45, 9.393, 18.443], [0.515, 5.685, 20.784], [1.838, 6.896, 17.179], [9.771, 9.307, 16.914], [6.58, 9.11, 17.603], [0.515, 2.185, 20.786], [5.987, 0.567, 16.846], [8.246, 7.43, 15.742], [2.198, 1.756, 16.252], [0.847, 7.434, 22.595], [1.992, 9.183, 22.17], [9.903, 3.934, 21.071], [9.266, 7.452, 18.765], [8.536, 7.437, 22.545], [8.536, 0.435, 22.543], [6.842, 0.286, 15.173], [3.587, 9.254, 18.277], [4.655, 0.438, 21.068], [0.527, 0.454, 16.839], [5.765, 9.187, 20.78], [9.806, 0.426, 18.928], [8.487, 5.689, 20.586], [9.774, 5.457, 16.928], [5.451, 8.591, 13.208], [7.491, 3.662, 17.686], [7.018, 10.068, 13.2], [10.296, 3.804, 15.353], [7.826, 6.063, 14.17], [4.51, 4.114, 18.883], [0.328, 6.359, 14.668], [2.945, 9.552, 12.926], [6.231, 7.43, 16.479], [4.499, 9.14, 10.744]]}, "structure_after_r2SCAN": {"cell_angstrom": [10.5, 10.5, 28.0], "elements": "Si Si O O Si O Si O O O O O Si O O O Si O O O O Si O O Si O O O O O Si O O O O O O Si O O Si O O O Si O O O O O O Si O Si O O O Si O Si Si O Si Si Si Si Si O Si O Si O O O O Hf O Hf O O Hf O O Hf Hf Hf O Hf Hf O Hf O O O O O O O O Hf Hf O O O Hf Hf O Hf O O O O O Hf O O Hf Hf O O O Hf O O O O O Hf O O O Hf Hf O O O O Hf Hf Hf O O O O O O Dy Dy In O O O In O", "tags": "1110110010101001010011110011100110001110111001110010000001111010000001102221222211111211211112222121222122122211211222111121112111222122112121211111111111", "positions_angstrom": [[9.039, 6.985, 11.628], [0.554, 4.43, 11.659], [9.343, 7.649, 10.177], [8.092, 8.083, 7.869], [0.227, 2.824, 9.162], [8.458, 7.867, 12.837], [3.524, 4.917, 7.894], [3.116, 3.634, 6.95], [3.497, 1.075, 10.812], [4.098, 6.416, 5.403], [5.988, 4.7, 10.026], [0.769, 2.7, 5.974], [1.521, 9.656, 12.011], [2.774, 8.664, 6.373], [2.64, 6.227, 7.536], [7.539, 1.256, 9.845], [5.498, 5.743, 6.035], [0.512, 4.142, 10.068], [1.29, 6.825, 5.447], [4.812, 10.078, 5.967], [1.92, 9.644, 10.434], [4.776, 3.647, 10.095], [10.244, 5.872, 11.918], [4.545, 3.265, 11.625], [6.309, 0.128, 6.161], [5.06, 5.32, 7.541], [2.906, 6.865, 14.558], [1.925, 4.818, 12.356], [3.505, 4.409, 9.422], [6.863, 2.955, 7.604], [2.055, 2.389, 6.93], [5.208, 2.294, 9.276], [4.105, 8.171, 16.456], [10.346, 6.828, 7.788], [1.585, 2.335, 8.488], [8.13, 5.674, 8.882], [0.794, 0.531, 12.454], [8.61, 1.984, 10.772], [5.737, 0.943, 12.292], [6.619, 6.899, 5.979], [10.242, 1.617, 13.008], [10.076, 1.716, 10.132], [7.74, 5.965, 11.456], [3.594, 10.123, 8.402], [2.75, 7.057, 6.142], [8.284, 3.567, 10.68], [3.364, 7.229, 11.999], [4.131, 10.543, 16.336], [6.418, 1.572, 5.402], [9.166, 7.465, 5.547], [8.749, 1.284, 12.268], [3.431, 10.082, 6.795], [10.021, 4.987, 6.036], [7.791, 7.989, 6.262], [2.642, 0.963, 6.432], [6.151, 4.342, 5.428], [6.517, 0.387, 7.746], [3.095, 6.965, 16.098], [0.694, 8.345, 12.378], [3.42, 10.162, 10.019], [4.347, 1.71, 12.083], [9.66, 3.036, 7.957], [7.532, 4.94, 10.216], [9.029, 7.041, 8.708], [10.364, 6.546, 6.177], [6.956, 3.012, 5.971], [6.589, 1.735, 8.631], [8.534, 3.008, 5.574], [9.867, 3.431, 6.382], [0.007, 3.156, 12.508], [4.193, 8.569, 12.24], [7.341, 9.453, 5.708], [6.05, 7.637, 22.499], [8.442, 9.386, 20.492], [3.242, 0.636, 22.446], [5.648, 4.576, 16.996], [5.721, 2.387, 20.688], [9.859, 0.633, 20.977], [6.049, 0.637, 22.499], [3.193, 9.388, 20.49], [1.716, 6.691, 13.015], [9.992, 2.439, 16.897], [1.982, 3.841, 18.237], [3.17, 2.249, 17.992], [2.819, 5.585, 18.517], [7.194, 9.386, 22.076], [1.99, 0.302, 18.12], [8.734, 2.482, 18.387], [4.608, 7.637, 20.972], [1.372, 9.929, 15.367], [10.144, 7.442, 16.157], [10.255, 1.671, 14.587], [8.519, 4.363, 14.27], [5.721, 5.886, 20.687], [3.192, 2.388, 20.49], [0.8, 0.633, 22.502], [3.192, 5.89, 20.49], [3.767, 5.583, 16.703], [8.49, 4.138, 22.451], [8.422, 5.727, 18.376], [1.945, 5.884, 22.077], [6.049, 4.138, 22.501], [0.47, 9.385, 20.689], [3.967, 7.595, 18.925], [7.195, 5.886, 22.078], [1.945, 2.384, 22.077], [7.39, 0.996, 18.145], [7.194, 2.386, 22.078], [0.8, 4.135, 22.505], [3.24, 4.136, 22.445], [6.53, 6.229, 17.928], [4.921, 2.608, 16.844], [8.442, 2.388, 20.493], [2.917, 0.51, 14.853], [6.036, 5.753, 15.328], [3.242, 7.637, 22.448], [9.858, 7.634, 20.978], [4.609, 4.138, 20.973], [4.524, 0.62, 18.796], [9.614, 4.2, 18.994], [3.477, 1.756, 13.44], [8.41, 9.59, 18.344], [0.47, 5.885, 20.69], [1.768, 7.062, 17.102], [9.703, 9.49, 16.797], [6.539, 9.296, 17.514], [0.469, 2.385, 20.692], [5.973, 0.763, 16.761], [8.179, 7.591, 15.59], [2.177, 1.912, 16.16], [0.802, 7.634, 22.502], [1.946, 9.383, 22.076], [9.858, 4.134, 20.978], [9.222, 7.64, 18.647], [8.491, 7.637, 22.452], [8.491, 0.635, 22.45], [6.837, 0.425, 15.101], [3.55, 9.45, 18.196], [4.609, 0.638, 20.974], [0.466, 0.642, 16.727], [5.72, 9.387, 20.686], [9.772, 0.619, 18.824], [8.442, 5.889, 20.492], [9.679, 5.635, 16.818], [5.466, 8.618, 13.211], [7.436, 3.852, 17.608], [7.055, 10.092, 13.182], [10.225, 3.996, 15.266], [7.698, 6.158, 14.075], [4.462, 4.301, 18.793], [0.296, 6.448, 14.607], [2.967, 9.617, 12.907], [6.171, 7.631, 16.366], [4.512, 9.19, 10.743]]}, "notes_on_the_results": {"known_limit": "Where our DFT code holds a lanthanide's 4f shell in the core, it uses pslibrary's PAW files with an added f projector. That projector was set by agreement with VASP, so a repeat in VASP isn't wholly independent. "}, "run_times": ["melt and quench of 2 cells with the learned potential PET-MAD, 64 runs (154 atoms): 1,740 to 5,097 s each on 4 vCPUs (AMD EPYC, Intel Xeon).", "r²SCAN relaxation in our DFT code, 128 runs (154 atoms): 79 to 1,364 s each on 16 vCPUs (AMD EPYC, Intel Xeon).", "HSE06 single point in our DFT code, 4 runs (154 atoms): 399 to 471 s each on 16 vCPUs (AMD EPYC)."]}